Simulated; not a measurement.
{"material": "amorphous SiO₂/largely crystalline HfO₂ with an oxide layer of 75% Tb and 25% Pr", "family": "dipole layers between amorphous silica and largely crystalline hafnia", "design": {"dopant": "Pr", "codopant": "Tb", "share": 75}, "added_cations_1e14_per_cm2": {"Pr": 1.81, "Tb": 5.44}, "method": "Learned potentials made this structure. NEP89 quenched the two films, and PET-MAD relaxed them, and then, with every mass set to 25 u, melted the middle of the stack at 5000 K, held it at 3200 K for 4.5 ps, cooled it to 1400 K in 9 ps and then to 100 K, and relaxed it. r²SCAN in our DFT code at 500 eV (PAW, Γ point, dipole correction) then relaxed it for up to 12 steps, towards 0.12 eV/Å. Atoms tagged 0 stayed where the potentials put them, and those tagged 2 moved as one body. The undoped stacks' and crystalline oxides' values were calculated beforehand in our DFT code, with the same PAW files. A threshold shift is the vacuum step of a blank, which is the same stack with a layer of HfO₂, less this stack's. The learned potential is poor for open 4f shells, so it melted La in place of Pr, and only the DFT relaxation tells the two apart. There Pr is trivalent, with its 4f electrons held in the core, so their levels are left out of the gap. The learned potential is poor for open 4f shells, so it melted Y in place of Tb, and only the DFT relaxation tells the two apart. There Tb is trivalent, with its 4f electrons held in the core, so their levels are left out of the gap.", "check_against_measurements": "This method missed its check: for six elements, differences between mean shifts were 0.32 V off, where 0.25 was allowed and predicting no change gives 0.44. That supports a large change's direction, and not its size. The other quantities are unchecked. No measured shift was compared for Pr. No measured shift was compared for Tb.", "limits": "There is no silicon channel, gate metal or fixed charge, and the layer was put at the interface by hand. The potentials have no explicit long-range electrostatics. PET-MAD's energies favour large dipoles more than r²SCAN's do, so it probably exaggerates differences between layers. The slab's free faces can set its gap. The melt's height is fixed by an assumed volume for each oxide, which the added thickness mostly repeats.", "note": "This is one small glass. Its step scatters from glass to glass by 0.6 to 1.2 V, depending on the layer, so only the mean of many is a prediction. A state's shares are as our DFT code divides it among the atoms, and another division would give other shares.", "caution": "Some of these results are doubtful; see the notes after them.", "zero_of_the_shifts": "The blank only adds HfO₂ to HfO₂, which should shift nothing, yet its vacuum step lies 0.26 ± 0.05 V from that of the stack with no layer, for an unknown cause. So the zero of these shifts is unsure by about that much, and those from the blank were mostly more negative than the measured ones.", "threshold_shift_of_all_cells_V": {"mean": -0.464, "standard_error": 0.074, "cells": 128, "mean_from_the_stack_with_no_layer": -0.199}, "r2SCAN": {"vacuum_step_hafnia_less_silica_eV": -0.236, "slab_gap_eV": 4.313, "highest_filled_state_shares": {"O": 0.95, "Si": 0.0, "Hf": 0.05, "Pr": 0.0, "Tb": 0.0}, "lowest_empty_state_shares": {"O": 0.65, "Si": 0.18, "Hf": 0.04, "Pr": 0.03, "Tb": 0.1}, "threshold_shift_V": -0.733, "largest_force_left_eV_per_angstrom": 0.071, "dopants": {"Pr": {"effective_coordination_number": 6.29, "oxygen_bond_angstrom": 2.435, "share_of_its_oxygens_on_Si": 0.5, "share_of_its_oxygens_on_Hf": 0.57}, "Tb": {"effective_coordination_number": 5.42, "oxygen_bond_angstrom": 2.281, "share_of_its_oxygens_on_Si": 0.38, "share_of_its_oxygens_on_Hf": 0.65}}, "Si_O_Si_bridges": 42, "oxygens_on_one_Si": 12, "O_O_bonds": 0}, "structure_from_the_learned_potentials": {"cell_angstrom": [10.5, 10.5, 29.0], "elements": "O O O Si O O Si O O Si Si Si O O Si Si O Si O Si O Si Si Si O O Si O Si O O O Si Si O O Si O O Si O O Si O O O O O O O O O O Si O Si Si O O Si O O O O O O O O Si O O O O Hf Hf O O O O O O O O Hf Hf O O Hf O O O Hf O O O O Hf Hf O O O O Hf O Hf O O O Hf O Hf Hf O O O O O Hf Hf Hf O O O Hf Hf O O Hf O Hf O O O Hf O Hf O O O O Hf O Hf O Pr O Tb Tb O O O O Tb O Tb O Pr Tb O O Tb O O O", "tags": "01101111001111000100001000001101110101111011110100001100111001111000101021211221222121121211111111222211122221221211122112212211122222112112221111111111111111111111", "positions_angstrom": [[9.99, 1.163, 5.276], [4.633, 2.573, 10.394], [0.181, 7.535, 14.175], [6.334, 0.602, 7.066], [10.185, 8.383, 9.278], [10.091, 1.632, 12.315], [0.33, 2.745, 13.197], [0.19, 9.049, 11.83], [8.33, 4.993, 7.768], [7.31, 4.896, 9.032], [1.101, 2.928, 8.731], [4.488, 9.071, 9.612], [8.543, 10.06, 10.499], [0.202, 3.787, 9.741], [10.016, 8.405, 7.656], [2.273, 7.023, 6.886], [2.165, 5.665, 5.988], [8.009, 6.293, 11.384], [5.89, 4.426, 8.352], [10.462, 2.546, 6.065], [2.137, 4.033, 8.057], [7.879, 7.685, 5.842], [3.605, 5.977, 12.838], [8.198, 4.75, 6.152], [9.816, 9.944, 7.156], [5.176, 10.099, 6.514], [4.969, 8.501, 6.736], [7.59, 0.715, 6.047], [6.192, 2.752, 10.952], [7.274, 6.228, 9.907], [8.616, 7.689, 7.28], [6.24, 3.025, 12.556], [0.288, 4.84, 10.975], [9.556, 8.795, 10.722], [2.608, 6.528, 8.411], [7.291, 3.655, 10.15], [9.007, 10.452, 5.831], [0.8, 4.014, 12.254], [3.274, 8.226, 10.341], [7.028, 10.356, 10.034], [3.276, 0.854, 11.759], [3.49, 7.952, 6.291], [1.243, 6.397, 14.676], [8.55, 7.793, 11.45], [2.047, 6.017, 13.319], [6.784, 1.224, 10.85], [8.546, 9.016, 5.079], [9.297, 5.324, 11.281], [6.987, 0.029, 8.431], [0.841, 7.789, 6.935], [8.214, 6.169, 5.309], [1.482, 3.083, 5.704], [1.178, 6.156, 10.533], [0.224, 9.028, 13.485], [6.249, 7.796, 5.998], [5.566, 3.624, 6.953], [2.663, 6.656, 10.062], [7.105, 6.005, 12.638], [2.11, 1.904, 9.511], [2.477, 4.132, 6.472], [10.492, 2.224, 7.648], [1.734, 2.304, 13.906], [5.85, 9.297, 10.523], [3.975, 0.092, 9.319], [4.317, 4.665, 13.467], [5.664, 2.043, 7.266], [4.088, 3.887, 6.325], [4.992, 8.235, 8.325], [3.468, 1.365, 10.246], [6.736, 4.058, 5.905], [3.605, 5.872, 11.161], [9.41, 3.754, 5.722], [3.616, 0.484, 21.907], [8.965, 0.546, 19.888], [2.204, 5.74, 22.392], [6.258, 9.124, 16.414], [2.478, 9.232, 20.252], [8.824, 2.242, 23.872], [8.826, 9.238, 23.873], [7.772, 3.427, 17.553], [1.088, 0.491, 22.107], [6.34, 3.992, 22.107], [0.766, 9.241, 23.919], [9.562, 3.849, 16.264], [10.12, 0.49, 23.499], [2.351, 6.839, 15.78], [2.239, 0.561, 18.251], [2.204, 9.24, 22.392], [8.076, 5.216, 15.904], [8.825, 5.742, 23.874], [0.238, 2.085, 16.716], [1.069, 2.566, 18.488], [5.459, 7.363, 18.469], [9.629, 3.102, 14.319], [0.303, 7.206, 18.755], [5.373, 0.368, 13.554], [3.9, 7.671, 19.789], [6.528, 2.223, 18.626], [8.868, 7.485, 21.915], [3.574, 9.238, 23.865], [8.868, 0.486, 21.916], [0.766, 2.241, 23.92], [5.442, 0.403, 15.592], [0.03, 4.288, 18.03], [1.196, 9.1, 18.517], [6.34, 0.493, 22.107], [3.615, 3.988, 21.909], [1.087, 3.99, 22.104], [4.868, 7.49, 23.494], [5.56, 4.191, 18.657], [7.456, 9.241, 22.4], [2.202, 2.241, 22.392], [7.649, 9.185, 20.259], [6.014, 2.241, 23.92], [4.969, 9.446, 19.915], [7.847, 0.451, 18.171], [7.55, 2.041, 20.278], [4.867, 0.489, 23.492], [10.12, 3.99, 23.498], [3.834, 3.895, 19.764], [2.452, 2.312, 20.236], [1.089, 7.49, 22.106], [6.341, 7.492, 22.109], [6.92, 5.386, 17.691], [4.868, 3.99, 23.493], [6.014, 5.74, 23.921], [5.274, 0.63, 17.936], [6.442, 9.269, 18.482], [5.587, 5.833, 16.15], [7.454, 2.242, 22.399], [3.573, 2.238, 23.863], [3.575, 5.742, 23.864], [0.768, 5.739, 23.919], [10.12, 7.49, 23.498], [3.02, 5.798, 20.073], [9.004, 7.597, 19.622], [3.617, 7.486, 21.908], [4.935, 2.151, 19.976], [2.855, 7.859, 18.07], [8.865, 3.989, 21.916], [7.455, 5.741, 22.401], [6.014, 9.243, 23.92], [3.719, 0.568, 19.708], [8.207, 8.236, 17.898], [8.092, 1.132, 13.167], [7.851, 5.992, 19.442], [4.381, 7.635, 16.246], [3.751, 9.442, 13.072], [2.672, 3.875, 18.144], [10.206, 9.455, 19.781], [1.66, 9.689, 13.802], [4.127, 1.923, 15.419], [3.952, 2.442, 13.333], [10.296, 1.9, 19.749], [6.449, 4.988, 14.297], [0.478, 5.258, 15.578], [1.88, 0.683, 15.69], [1.578, 5.791, 17.669], [0.326, 9.624, 16.824], [3.835, 9.599, 15.341], [8.676, 9.767, 16.274], [9.442, 9.808, 14.129], [4.313, 7.329, 13.407], [7.415, 0.93, 15.38]]}, "structure_after_r2SCAN": {"cell_angstrom": [10.5, 10.5, 29.0], "elements": "O O O Si O O Si O O Si Si Si O O Si Si O Si O Si O Si Si Si O O Si O Si O O O Si Si O O Si O O Si O O Si O O O O O O O O O O Si O Si Si O O Si O O O O O O O O Si O O O O Hf Hf O O O O O O O O Hf Hf O O Hf O O O Hf O O O O Hf Hf O O O O Hf O Hf O O O Hf O Hf Hf O O O O O Hf Hf Hf O O O Hf Hf O O Hf O Hf O O O Hf O Hf O O O O Hf O Hf O Pr O Tb Tb O O O O Tb O Tb O Pr Tb O O Tb O O O", "tags": "01101111001111000100001000001101110101111011110100001100111001111000101021211221222121121211111111222211122221221211122112212211122222112112221111111111111111111111", "positions_angstrom": [[9.99, 1.163, 5.276], [4.668, 2.59, 10.357], [0.254, 7.544, 13.963], [6.334, 0.602, 7.066], [10.182, 8.354, 9.251], [10.214, 1.677, 12.091], [0.39, 2.763, 13.044], [0.313, 9.058, 11.659], [8.33, 4.993, 7.768], [7.31, 4.896, 9.032], [1.093, 2.938, 8.723], [4.486, 9.101, 9.585], [8.548, 10.052, 10.484], [0.196, 3.829, 9.699], [10.016, 8.405, 7.656], [2.273, 7.023, 6.886], [2.165, 5.665, 5.988], [8.039, 6.319, 11.358], [5.89, 4.426, 8.352], [10.462, 2.546, 6.065], [2.137, 4.033, 8.057], [7.879, 7.685, 5.842], [3.762, 6.01, 12.723], [8.198, 4.75, 6.152], [9.816, 9.944, 7.156], [5.176, 10.099, 6.514], [4.969, 8.501, 6.736], [7.59, 0.715, 6.047], [6.234, 2.753, 10.901], [7.284, 6.237, 9.892], [8.616, 7.689, 7.28], [6.342, 3.029, 12.492], [0.319, 4.887, 10.926], [9.584, 8.8, 10.681], [2.608, 6.528, 8.411], [7.341, 3.64, 10.104], [9.007, 10.452, 5.831], [0.878, 4.075, 12.182], [3.263, 8.281, 10.317], [7.033, 10.346, 10.024], [3.292, 0.871, 11.673], [3.49, 7.952, 6.291], [1.344, 6.423, 14.451], [8.6, 7.81, 11.447], [2.182, 6.076, 13.109], [6.82, 1.232, 10.797], [8.546, 9.016, 5.079], [9.324, 5.349, 11.248], [6.987, 0.029, 8.431], [0.841, 7.789, 6.935], [8.214, 6.169, 5.309], [1.482, 3.083, 5.704], [1.217, 6.193, 10.508], [0.337, 9.045, 13.303], [6.249, 7.796, 5.998], [5.566, 3.624, 6.953], [2.696, 6.687, 10.043], [7.116, 6.027, 12.59], [2.122, 1.914, 9.465], [2.477, 4.132, 6.472], [10.492, 2.224, 7.648], [1.78, 2.334, 13.781], [5.835, 9.314, 10.52], [4.008, 0.122, 9.244], [4.445, 4.689, 13.34], [5.664, 2.043, 7.266], [4.088, 3.887, 6.325], [4.992, 8.235, 8.325], [3.488, 1.388, 10.179], [6.736, 4.058, 5.905], [3.735, 5.914, 11.04], [9.41, 3.754, 5.722], [3.835, 0.51, 21.54], [9.173, 0.56, 19.537], [2.422, 5.766, 22.025], [6.414, 9.112, 16.108], [2.678, 9.253, 19.894], [9.043, 2.268, 23.504], [9.045, 9.264, 23.506], [7.933, 3.47, 17.216], [1.307, 0.517, 21.739], [6.558, 4.018, 21.74], [0.986, 9.267, 23.551], [9.712, 3.884, 16.073], [10.339, 0.516, 23.132], [2.446, 6.901, 15.532], [2.421, 0.563, 17.905], [2.424, 9.266, 22.025], [8.299, 5.374, 15.759], [9.044, 5.768, 23.507], [0.368, 2.103, 16.454], [1.269, 2.578, 18.195], [5.682, 7.312, 18.172], [9.627, 3.111, 14.104], [0.496, 7.21, 18.448], [5.495, 0.399, 13.333], [4.097, 7.672, 19.449], [6.722, 2.25, 18.291], [9.087, 7.511, 21.547], [3.793, 9.264, 23.498], [9.087, 0.512, 21.548], [0.985, 2.267, 23.552], [5.573, 0.416, 15.36], [0.227, 4.299, 17.799], [1.38, 9.092, 18.194], [6.559, 0.519, 21.739], [3.834, 4.014, 21.542], [1.306, 4.016, 21.737], [5.087, 7.516, 23.126], [5.79, 4.23, 18.393], [7.675, 9.268, 22.032], [2.422, 2.268, 22.024], [7.855, 9.202, 19.904], [6.233, 2.267, 23.553], [5.164, 9.436, 19.579], [8.035, 0.415, 17.837], [7.772, 2.065, 19.902], [5.086, 0.516, 23.125], [10.339, 4.016, 23.131], [4.049, 3.904, 19.418], [2.67, 2.318, 19.879], [1.308, 7.516, 21.738], [6.56, 7.518, 21.741], [7.1, 5.528, 17.484], [5.087, 4.016, 23.126], [6.234, 5.766, 23.554], [5.453, 0.623, 17.632], [6.628, 9.255, 18.182], [5.735, 5.758, 15.932], [7.674, 2.268, 22.031], [3.792, 2.265, 23.495], [3.794, 5.768, 23.496], [0.987, 5.765, 23.551], [10.339, 7.516, 23.131], [3.172, 5.808, 19.687], [9.207, 7.592, 19.334], [3.836, 7.512, 21.54], [5.141, 2.161, 19.628], [3.074, 7.885, 17.74], [9.084, 4.015, 21.548], [7.674, 5.767, 22.033], [6.233, 9.269, 23.553], [3.926, 0.578, 19.349], [8.328, 8.094, 17.587], [8.202, 1.186, 12.988], [8.005, 6.003, 19.342], [4.549, 7.613, 15.896], [3.875, 9.462, 12.887], [2.899, 3.85, 17.795], [10.392, 9.453, 19.444], [1.767, 9.69, 13.637], [4.241, 1.933, 15.245], [3.994, 2.5, 13.205], [10.526, 1.887, 19.464], [6.671, 4.819, 14.206], [0.632, 5.234, 15.303], [2.007, 0.677, 15.473], [1.814, 5.786, 17.415], [0.47, 9.623, 16.524], [3.96, 9.638, 15.117], [8.802, 9.716, 15.991], [9.535, 9.843, 13.864], [4.447, 7.355, 13.325], [7.535, 0.97, 15.171]]}, "notes_on_the_results": {"known_limit": "Where our DFT code holds a lanthanide's 4f shell in the core, it uses pslibrary's PAW files with an added f projector. That projector was set by agreement with VASP, so a repeat in VASP isn't wholly independent. "}, "run_times": ["melt and quench of 2 cells with the learned potential PET-MAD, 64 runs (164 atoms): 2,642 to 5,636 s each on 4 vCPUs (AMD EPYC, Intel Xeon).", "r²SCAN relaxation in our DFT code, 128 runs (164 atoms): 145 to 1,518 s each on 16 vCPUs (AMD EPYC, Intel Xeon).", "HSE06 single point in our DFT code, 4 runs (164 atoms): 459 to 726 s each on 16 vCPUs (AMD EPYC)."]}